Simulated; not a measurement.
{"formula": "SrIrCl6", "space_group": "C2/c", "property": "electric field gradients and quadrupole couplings", "method": {"name": "r²SCAN+rVV10", "program": "dft", "known_error": "These runs use the DFT code's usual PAW data, as the ground state did."}, "notes": ["The gradients are for atoms at rest. Vzz is the tensor's principal value of largest size. A coupling is the size of eQVzz/h, for the isotope's tabulated quadrupole moment Q (Stone, IAEA, INDC(NDS)-0833, 2021). A site's number counts its element's sites in the structure's order.", "Spin–orbit coupling is left out, which can move the gradients at and beside Ir. In our tests it moved some heavy elements' by next to nothing, and Bi's in Bi₂Se₃ by over half.", "The gradients are those of the magnetic state, whose order, uneven filling of the orbitals or slight distortion can give a site a gradient or an asymmetry that the structure's symmetry forbids. Where it makes a site's atoms differ, the largest is given. An NQR line leaves out the hyperfine field of that order, which would split it.", "The gradient at Ir depends on how its open d shell is filled, which spin–orbit coupling, left out here, can change. In our tests on four salts of Fe with nearly degenerate d orbitals, the splittings were mostly 1.6 to 3 times too large.", "The remaining notes are on the crystal's structure and ground state.", "Without a U, r²SCAN+rVV10 can turn an insulating oxide or halide with moments into a metal.", "The magnetic orders were compared without spin–orbit coupling, which is strong on Ir, and can change which is lowest.", "r²SCAN+rVV10 can give a metal moments that are too large, or that the real one lacks, and can choose the wrong order."], "caution": "Some of these results are doubtful; see the notes after them.", "structure": {"cell": {"a": 9.258, "b": 8.09, "c": 10.399, "beta": 94.68}, "sites": [["Sr", "4e", 0, 0.525, 0.25], ["Ir", "4c", 0.25, 0.25, 0], ["Cl", "8f", 0.0218, 0.1738, 0.9173], ["Cl", "8f", 0.1813, 0.4729, 0.503], ["Cl", "8f", 0.1857, 0.2131, 0.2117]], "relaxed_in": "r²SCAN+rVV10", "starting_structure": "a guess, made by putting other elements into another crystal's structure, and relaxing or resizing it with learned potentials"}, "values": {"sites": {"Sr": {"Vzz_1e21_V_per_m2": 2.72, "asymmetry": 0.09, "isotope": "87Sr", "quadrupole_coupling_size_MHz": 20.1, "highest_NQR_line_MHz": 3.34}, "Ir": {"Vzz_1e21_V_per_m2": -17.6, "asymmetry": 0.18, "Vzz_axis": "at 86° to its shortest bond (to Cl)", "isotope": "191Ir", "quadrupole_coupling_size_MHz": 347, "highest_NQR_line_MHz": 174}, "Cl1": {"Vzz_1e21_V_per_m2": 18.8, "asymmetry": 0.12, "isotope": "35Cl", "quadrupole_coupling_size_MHz": 37.2, "highest_NQR_line_MHz": 18.6}, "Cl2": {"Vzz_1e21_V_per_m2": 19.4, "asymmetry": 0.07, "isotope": "35Cl", "quadrupole_coupling_size_MHz": 38.4, "highest_NQR_line_MHz": 19.2}, "Cl3": {"Vzz_1e21_V_per_m2": 20.3, "asymmetry": 0.32, "isotope": "35Cl", "quadrupole_coupling_size_MHz": 40.1, "highest_NQR_line_MHz": 20.4}}}, "ground_state": {"method": "r²SCAN+rVV10", "program": "dft", "energy_above_hull_meV_per_atom": 0, "magnetic_order": "ferromagnetic", "kind_of_order_is_decided_in_this_method": false}, "notes_on_the_results": {"notes": ["By Löwdin's projections in the DFT code, Ir's d orbitals hold 7.43 electrons, and dxy + dx²−y² − (dxz + dyz)/2 − dz² is −0.27, with z along the axis of Vzz. These counts move charge from anions to cations, so they compare only between sites with like neighbours, and to about 0.03 electron. A positive imbalance makes Vzz more positive, but uneven p orbitals, which aren't counted, often outweigh it.", "The gradient at Ir is less sure than the known error says.", "At Sr, Cl1, Cl2 and Cl3, a coarser mesh of k-points may change the gradient by up to a quarter, or by 0.04 × 10²¹ V/m² where it is small.", "The remaining notes are on the crystal's structure and ground state.", "The magnetic order is undecided, since the lowest states are too close to rank with confidence.", "We don't give the band gap with spin–orbit coupling, which is in doubt."]}, "run_times": {"this_property": ["r²SCAN+rVV10 single point with electric field gradients (16 atoms, 480 k-points, spin-polarised): 2.6 min on 16 vCPUs (Intel Xeon).", "r²SCAN+rVV10 single point with electric field gradients on a coarser k-mesh as a check (16 atoms, 240 k-points, spin-polarised): 40 s on 16 vCPUs (Intel Xeon).", "r²SCAN+rVV10 single point (16 atoms, 240 k-points, spin-polarised): 93 s on 16 vCPUs (Intel Xeon).", "Together these used 78 vCPU-minutes."]}}